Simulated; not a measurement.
{"formula": "Mg2PdZn5", "space_group": "I4/mmm", "property": "optical response and colour of a metal", "method": {"name": "r²SCAN", "program": "dft", "known_error": "In our tests on 21 metals, its reflectance near 633 nm missed the measured one by 4 percentage points in the median, but by 19 to 28 in copper, TiN and AuAl₂, and in an earlier test by 38 in VN."}, "notes": ["The spectrum is that of independent particles, without local fields or spin–orbit coupling. The free electrons' damping isn't calculated, but taken as 0.1 eV. The transitions between bands are smeared by 0.1 eV, and their lifetimes, which would smooth peaks and dips, are left out.", "A reflectance is a flat surface's at normal incidence, and the colour is that of its mirror reflection in daylight. They and ε are means over polarisations. The film is free-standing and has that mean ε, and the sunlight is AM1.5G. The sphere is far smaller than the wavelength, and a value for a range is a mean over photon energy.", "The lowest plasmon is taken as the first energy at which ε₁ rises through zero with an ε₂ under 2, or under 5 if that zero is sharp. The strongest peak of energy loss can lie far higher. Over 8 eV ε₁ often grazes zero, so the plasmon can be many eV wide, and another zero could have counted. Its energy hasn't been tested against measurement."], "structure": {"cell": {"a": 5.493, "c": 8.069}, "sites": [["Mg", "4c", 0, 0.5, 0], ["Pd", "2a", 0, 0, 0], ["Zn", "2b", 0, 0, 0.5], ["Zn", "8f", 0.25, 0.25, 0.25]], "relaxed_in": "r²SCAN", "starting_structure": "a calculated one from the Alexandria database"}, "values": {"unscreened_plasma_energy_of_free_electrons_eV": 7.88, "least_unscreened_plasma_energy_over_polarisations_eV": 7.45, "polarisation_of_plasmon_and_onset": "none, as they are those of the mean ε", "lowest_plasmon_eV": 12.27, "interband_onset_eV": null, "reflectance_percent": {"450 nm": 76, "550 nm": 80, "633 nm": 81, "650 nm": 81}, "permittivity_at_633_nm": {"ε1": -25, "ε2": 18}, "interband_ε2": {"0.5 eV": 90, "0.75 eV": 57, "1 eV": 47, "1.25 eV": 39, "1.5 eV": 29, "2 eV": 17, "3 eV": 8.2, "5 eV": 3.2}, "plasmonic_quality_−ε1/ε2_at_633_nm": 1.4, "colour_CIELAB": {"L*": 91, "a*": 1, "b*": 3, "C*": 3}, "sunlight_absorbed_by_an_opaque_piece_percent": 18, "daylight_through_a_10_nm_film_percent": 20, "width_of_hyperbolic_range_eV": 0.0, "absorption_of_a_small_sphere_in_water_um2_per_um3": {"400 to 700 nm": 11, "700 to 1350 nm": 1.9}, "mean_interband_ε2_from_800_to_2500_nm": 49}, "ground_state": {"method": "r²SCAN", "program": "dft", "energy_above_hull_meV_per_atom": 112, "magnetic_order": "none"}, "notes_on_the_results": {"notes": ["The free electrons' plasma energy is 7.88 eV (8.1 across c and 7.5 along c). With the transitions between bands, the lowest plasmon lies at 12.27 eV, where the mean ε₁ rises through zero and ε₂, with the free electrons' part, is 0.88.", "The mean ε₂ of the transitions between bands is already over 1 at 0.3 eV, the lowest energy that is looked at, so no onset is given. A clear window, in which it stays under 1 just above the plasmon, is looked for only where the plasmon lies under 5 eV.", "At 633 nm, depending on the polarisation, it reflects 82% across c and 79% along c, a contrast of 2 points by the unrounded values.", "The absorption of a small sphere of it in water has no strong, clear peak between 0.5 and 5 eV, but rises to 147 μm² per μm³ by 5 eV. The sphere's plasmon needs ε₁ near −3.5 and a small ε₂."]}, "run_times": {"this_property": ["r²SCAN single point with independent-particle optics (8 atoms, 8×8×8 k-mesh, 96 bands, k·p interpolation between the k-points): 43 s on 4 vCPUs (AMD EPYC)."]}}